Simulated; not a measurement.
{"formula": "CsRb3Zn2Pb2", "space_group": "Pm", "property": "orbital make-up of the electronic states", "method": {"name": "r²SCAN, with Löwdin's projections of the states", "program": "our DFT code", "known_error": "In our tests on 61 crystals, our DFT code and VASP agreed within 0.05 eV on a centre and 1 point on a share nine times in ten, but another choice of orbitals often changes a share by 10 to 60% of itself, and typically moves a centre by 0.1 eV, or by 0.3 for an early metal's d and 0.7 for a metal's p."}, "notes": ["Our DFT code projects the states on free atoms' orbitals, made orthogonal by Löwdin's method, and our own script averages over energy, so counts and shares are approximate.", "A shell's centre is the mean energy of the middle 80% of its filled states, over all its element's atoms, and its marks are the means around their 10% and 90% points. Its count includes its share of the bonds, so a formally empty shell has one too.", "In our tests against measurement (in arXiv:1505.05245 and arXiv:2007.11150), r²SCAN put the d states of Zn and Cd 1.6 to 3.2 eV too high.", "Energies are from the valence-band top, and states are counted down to −17 eV. A shell may have gaps between its marks, so its centre is a mean and needn't be a level. Weight in a distant band can pull a mark far out, and the centre too.", "The shares of the highest filled and the lowest empty state are means over any states that are degenerate with them. Those within 0.3 eV can differ, since a flatter band nearby can outweigh that state.", "The empty d shell of Cs isn't projected on, so the other atoms' shares take in part of that weight.", "These states are calculated without spin–orbit coupling, which would split Cs 5p, Pb 6p and Rb 4p.", "The remaining notes are on the crystal's structure and ground state.", "Without spin–orbit coupling, the gap in r²SCAN of a compound of Pb, Bi or Po can be far wider than the real one, as it is in PbTe and Bi₂Te₃."], "caution": "Some of these results are doubtful; see the notes after them.", "structure": {"cell": {"a": 6.959, "b": 6.887, "c": 7.394, "beta": 109.23}, "sites": [["Cs", "1a", 0, 0, 0], ["Rb", "1a", 0.3393, 0, 0.6741], ["Rb", "1b", 0.0487, 0.5, 0.335], ["Rb", "1b", 0.7073, 0.5, 0.6605], ["Zn", "2c", 0.5297, 0.2501, 0.1677], ["Pb", "1a", 0.7513, 0, 0.4246], ["Pb", "1b", 0.2957, 0.5, 0.9183]], "relaxed_in": "r²SCAN", "starting_structure": "a calculated one from the Open Quantum Materials Database"}, "values": {"filled_shells": {"Cs 5p": {"electrons_per_atom": 6.0, "centre_eV": -10.16, "lower_mark_eV": -10.2, "upper_mark_eV": -10.1}, "Rb 4p": {"electrons_per_atom": 6.0, "centre_eV": -12.77, "lower_mark_eV": -13.0, "upper_mark_eV": -12.6}, "Zn 3d": {"electrons_per_atom": 10.0, "centre_eV": -7.08, "lower_mark_eV": -7.2, "upper_mark_eV": -6.9}, "Pb 6s": {"electrons_per_atom": 1.8, "centre_eV": -8.04, "lower_mark_eV": -8.8, "upper_mark_eV": -4.7}, "Pb 6p": {"electrons_per_atom": 4.0, "centre_eV": -1.05, "lower_mark_eV": -3.3, "upper_mark_eV": -0.2}}, "shares_within_0.3_eV_of_the_valence_band_top_percent": {"Pb 6p": 81, "Zn 3d": 1, "the rest": 19}, "shares_within_0.3_eV_of_the_conduction_band_bottom_percent": {"Pb 6p": 16, "Pb 6s": 4, "the rest": 80}, "shares_of_the_highest_filled_state_percent": {"Pb 6p": 86, "Zn 3d": 1, "the rest": 13}, "shares_of_the_lowest_empty_state_percent": {"Pb 6s": 17, "Pb 6p": 11, "Zn 3d": 1, "the rest": 71}}, "ground_state": {"method": "r²SCAN", "program": "our DFT code", "energy_above_hull_meV_per_atom": 8, "magnetic_order": "none"}, "notes_on_the_results": {"notes": ["The highest energy at which Cs 5p holds most of the states is −10.07 eV, and the next band begins 1.10 eV above that. The highest energy at which Rb 4p holds most of the states is −12.57 eV, and the next band begins 2.35 eV above that.", "The rest of the states lies in shells that aren't named, such as most elements' outer s, or in no orbital, as between the atoms. At the conduction-band bottom it is so large that the named shells are a poor description. Most metals' empty p shells aren't projected on, so their neighbours' counts and shares take in part of that weight."]}, "run_times": {"this_property": ["Our DFT code, r²SCAN single point with density of states (8 atoms, 5×5×5 k-mesh, 576-point k-mesh for the density of states): 58 s on 16 vCPUs (Intel Xeon)."]}}